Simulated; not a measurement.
{"formula": "Ti4FeZn3", "space_group": "P4/mmm", "property": "Bader charges", "method": {"name": "r²SCAN, with Bader's analysis of the density", "program": "our DFT code", "known_error": "In our tests on over 100 crystals, our DFT code's and VASP's mean charges of an element differed by 0.01 e in the median, and by about 0.3 e at most, in perchlorates, where our DFT code's match a calculation with all the electrons."}, "notes": ["Sites are numbered by element in the order of the structure's list, and are given only where an element's atoms differ by 0.05 e or more.", "A Bader charge is not an oxidation state: in a salt it's usually smaller, and in an alloy it also counts how the atoms share the space.", "Our own script averages the atoms' charges, and gives any maximum of the density on a bond between two like atoms of a non-metal or metalloid to those atoms.", "Electrons between the atoms, as in an electride, count as an atom's unless the density has a maximum there.", "The remaining notes are on the crystal's structure and ground state.", "r²SCAN puts the magnetic metals Cr, Fe and Co too low in energy beside many of their compounds, so one that has been made can seem unstable, most of all where that element is among its competing phases.", "r²SCAN can give a metal moments that are too large, or that the real one lacks, and can choose the wrong order."], "structure": {"cell": {"a": 3.031, "c": 12.989}, "sites": [["Ti", "2g", 0, 0, 0.1099], ["Ti", "2g", 0, 0, 0.3682], ["Fe", "1c", 0.5, 0.5, 0], ["Zn", "1d", 0.5, 0.5, 0.5], ["Zn", "2h", 0.5, 0.5, 0.2383]], "relaxed_in": "r²SCAN", "starting_structure": "a calculated one from the Alexandria database"}, "values": {"mean_charges_e": {"Ti": 1.15, "Fe": -1.36, "Zn": -1.08}, "charges_of_unlike_sites_e": {"Ti1": 1.19, "Ti2": 1.1}, "mean_basin_volumes_Å3": {"Ti": 11.5, "Fe": 17.2, "Zn": 18.7}}, "ground_state": {"method": "r²SCAN", "program": "our DFT code", "energy_above_hull_meV_per_atom": 18, "magnetic_order": "antiferromagnetic"}, "run_times": {"this_property": ["Our DFT code, r²SCAN single point with Bader charges (16 atoms, 392 k-points, spin-polarised): 40 s on 16 vCPUs (AMD EPYC)."]}}